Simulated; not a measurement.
{"series": "A molecule breaks one of a surface atom's bonds (the etchant: H₂O; the proton's relay: NH₃; the surface: β-Si₃N₄(0001) with 6.0 NH₂ and 6.0 NH per nm²; the site: 1; the atom's end groups at first: (OH); the kind of bond: one to the solid; the earlier steps' gas: H₂O)", "what_changes": "the number of earlier steps on that atom, and where an atom has unlike bonds the one that breaks", "about": "These values are gathered from the members' own records, and the series may have further members that aren't given here. A pair of members is compared in the methods that have both. The methods disagree on it if two put it in opposite orders, each by more than any stated margin, and it's otherwise too close to tell if one is within that margin. Signs are counted likewise. A percentage is null where the mean size is within the margin. Agreement between methods doesn't show that they're right.", "quantities": [{"quantity": "the reaction energy, in eV", "methods_and_checks": [{"for": ["1, (*N)₂Si(OH)₂, bond to *N (a back bond)"], "about": "Plane-wave PAW DFT on slabs in the DFT code, with no zero-point terms. A learned potential proposed the structures, r²SCAN+rVV10 converged them, and any other method is a single point on those. Where 17 saddles from the same search were set against experiments, mostly for small molecules on silicon and metals, r²SCAN+rVV10's energy from the gas was off by 0.38 eV on average (70% of their mean size), and too low in 16. Against seven measured activation energies of eliminations from silanes, halodisilanes and germanes in the gas, r²SCAN+rVV10 with zero-point terms was off by 0.18 eV on average (8%), and missed our mark on the changes between like reactions (0.28 eV off, or about 100% of their mean size). On those molecules ωB97M-V (7%) and CCSD(T) (5%) met our marks. The highest step of one atom's removal didn't predict the measured activation energies of eight whole etches of Si and SiO₂, and missed our mark. Three of those, all by halogens or their atoms, had a stage for which no path to a stable product was found, and the other five were off by 0.8 eV on average (about 80%). RPBE has no dispersion term, so can put a state that dispersion binds, as it does a large adsorbed molecule, far too high. The methods' agreement is therefore also counted without it. A value “on a cluster” is a hybrid's on the slab, corrected to the named method on a cluster that is cut from it, and so isn't independent of that hybrid's."}, {"for": ["2, (*N)Si(OH)₃, bond to *N (a back bond)"], "about": "Plane-wave PAW DFT on slabs in the DFT code, with no zero-point terms. A learned potential proposed the structures, r²SCAN+rVV10 converged them, and any other method is a single point on those. Where 17 saddles from the same search were set against experiments, mostly for small molecules on silicon and metals, r²SCAN+rVV10's energy from the gas was off by 0.38 eV on average (70% of their mean size), and too low in 16. Against seven measured activation energies of eliminations from silanes, halodisilanes and germanes in the gas, r²SCAN+rVV10 with zero-point terms was off by 0.18 eV on average (8%), and missed our mark on the changes between like reactions (0.28 eV off, or about 100% of their mean size). On those molecules ωB97M-V (7%) and CCSD(T) (5%) met our marks. The highest step of one atom's removal didn't predict the measured activation energies of eight whole etches of Si and SiO₂, and missed our mark. Three of those, all by halogens or their atoms, had a stage for which no path to a stable product was found, and the other five were off by 0.8 eV on average (about 80%). RPBE has no dispersion term, so can put a state that dispersion binds, as it does a large adsorbed molecule, far too high. The methods' agreement is therefore also counted without it."}], "members": [{"member": "1, (*N)₂Si(OH)₂, bond to *N (a back bond)", "note": "Its own record lists a doubt. It's to the lowest product found. The path's own is -1.65 eV in r²SCAN+rVV10. The lowest product also has Si85–N99 parted, which its energy includes.", "r²SCAN+rVV10": -1.68, "CCSD(T) on a cluster": -1.61, "HSE06-D3(BJ)": -1.47, "rev-vdW-DF2": -1.52, "RPBE": -1.49, "ωB97M-V": -1.64}, {"member": "2, (*N)Si(OH)₃, bond to *N (a back bond)", "note": "Its own record lists a doubt.", "r²SCAN+rVV10": -0.1, "HSE06-D3(BJ)": 0.0, "rev-vdW-DF2": -0.1, "RPBE": -0.89, "ωB97M-V": -0.08}], "agreement": {"margin": 0.03, "all methods but CCSD(T) on a cluster and RPBE": {"on_each_member's_sign": {"agree": 1, "disagree": 0, "too_close_to_tell": 1}, "on_each_pair's_order": {"agree": 1, "disagree": 0}}, "all methods": {"on_each_member's_sign": {"agree": 1, "disagree": 0, "too_close_to_tell": 1}, "on_each_pair's_order": {"agree": 1, "disagree": 0}}, "HSE06-D3(BJ) against r²SCAN+rVV10": {"on_each_member's_sign": {"agree": 1, "disagree": 0, "too_close_to_tell": 1}, "on_each_pair's_order": {"agree": 1, "disagree": 0}, "mean_difference": 0.155, "mean_absolute_difference_as_percent_of_the_mean_size": 17.4, "mean_absolute_difference_in_changes_between_members_as_percent_of_their_mean_size": 7.0}, "rev-vdW-DF2 against r²SCAN+rVV10": {"on_each_member's_sign": {"agree": 2, "disagree": 0}, "on_each_pair's_order": {"agree": 1, "disagree": 0}, "mean_difference": 0.08, "mean_absolute_difference_as_percent_of_the_mean_size": 9.0, "mean_absolute_difference_in_changes_between_members_as_percent_of_their_mean_size": 10.1}, "ωB97M-V against r²SCAN+rVV10": {"on_each_member's_sign": {"agree": 2, "disagree": 0}, "on_each_pair's_order": {"agree": 1, "disagree": 0}, "mean_difference": 0.03, "mean_absolute_difference_as_percent_of_the_mean_size": 3.4, "mean_absolute_difference_in_changes_between_members_as_percent_of_their_mean_size": 1.3}, "RPBE against r²SCAN+rVV10": {"on_each_member's_sign": {"agree": 2, "disagree": 0}, "on_each_pair's_order": {"agree": 1, "disagree": 0}, "mean_difference": -0.3, "mean_absolute_difference_as_percent_of_the_mean_size": 55.1, "mean_absolute_difference_in_changes_between_members_as_percent_of_their_mean_size": 62.0}}}]}